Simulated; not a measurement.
{"material": "amorphous SiO₂/largely crystalline HfO₂ with an oxide layer of 50% Nb and 50% Zr, at 10.9×10¹⁴ cations/cm²", "family": "thinner and thicker dipole layers between amorphous silica and largely crystalline hafnia", "design": {"dopant": "Zr", "codopant": "Nb", "share": 50, "cations": 12}, "added_cations_1e14_per_cm2": {"Nb": 5.44, "Zr": 5.44}, "method": "Learned potentials made this structure. NEP89 quenched the two films, and PET-MAD relaxed them, and then, with every mass set to 25 u, melted the middle of the stack at 5000 K, held it at 3200 K for 4.5 ps, cooled it to 1400 K in 9 ps and then to 100 K, and relaxed it. r²SCAN at 500 eV (PAW, Γ point, dipole correction) then relaxed it for up to 12 steps, towards 0.12 eV/Å. Atoms tagged 0 stayed where the potentials put them, and those tagged 2 moved as one body. The undoped stacks' and crystalline oxides' values were calculated beforehand in the DFT code, with the same PAW files. A threshold shift is the vacuum step of a blank, which is the same stack with a layer of HfO₂, less this stack's. The blank's layer has as many cations as this one. What HSE06 adds to the blank is taken from a blank with eight. No cell was tested for whether bonds still join the silica to the hafnia.", "check_against_measurements": "At this dose the method failed its check. With La, Al and Y, mean shifts from the blank were 0.37 V off, where predicting no shift gives 0.29, though the three came out in the measured order. From the stack with no layer, which wasn't the check's zero, they were 0.20 V off. The measured values were interpolated or scaled from other doses, and the other elements and quantities are unchecked at this one. No measured shift was compared for Nb. No measured shift was compared for Zr.", "limits": "There is no silicon channel, gate metal or fixed charge, and the layer was put at the interface by hand. The potentials have no explicit long-range electrostatics. PET-MAD's energies favour large dipoles more than r²SCAN's do, so it probably exaggerates differences between layers. The slab's free faces can set its gap. The melt's height is fixed by an assumed volume for each oxide, which the added thickness mostly repeats.", "note": "This is one small glass. Its step scatters from glass to glass by 0.6 to 1.2 V, depending on the layer, so only the mean of many is a prediction. A state's shares are as the DFT code divides it among the atoms, and another division would give other shares.", "zero_of_the_shifts": "The blank only adds HfO₂ to HfO₂, which should shift nothing, yet its vacuum step lies 0.41 ± 0.05 V from that of the stack with no layer, for an unknown cause. So the zero of these shifts is unsure by about that much, and those from the blank were mostly more negative than the measured ones. This layer's mean shift is negative from the blank and positive from the stack with no layer, so the calculation doesn't show which way it moves a threshold.", "threshold_shift_of_all_cells_V": {"mean": -0.252, "standard_error": 0.07, "cells": 127, "mean_from_the_stack_with_no_layer": 0.148}, "r2SCAN": {"vacuum_step_hafnia_less_silica_eV": -1.304, "slab_gap_eV": 3.61, "highest_filled_state_shares": {"O": 0.95, "Si": 0.0, "Hf": 0.05, "Zr": 0.0, "Nb": 0.0}, "lowest_empty_state_shares": {"O": 0.33, "Si": 0.0, "Hf": 0.02, "Zr": 0.05, "Nb": 0.6}, "threshold_shift_V": -0.133, "largest_force_left_eV_per_angstrom": 0.068, "dopants": {"Nb": {"effective_coordination_number": 4.62, "oxygen_bond_angstrom": 1.918, "share_of_its_oxygens_on_Si": 0.19, "share_of_its_oxygens_on_Hf": 0.26}, "Zr": {"effective_coordination_number": 5.71, "oxygen_bond_angstrom": 2.114, "share_of_its_oxygens_on_Si": 0.1, "share_of_its_oxygens_on_Hf": 0.38}}, "Si_O_Si_bridges": 44, "oxygens_on_one_Si": 8, "O_O_bonds": 0}, "structure_from_the_learned_potentials": {"cell_angstrom": [10.5, 10.5, 31.0], "elements": "O O O O Si O Si O O O O O Si O O Si Si Si O Si Si O O O Si O Si O O Si O O O Si O O O O O Si Si O O Si O O O O O Si Si O O O O O O Si Si O Si O O O Si Si O O Si O O Si O Hf Hf O O O O O O O O O O O O Hf O O Hf Hf O O O Hf Hf O O Hf O Hf Hf O Hf Hf Hf Hf O O Hf O Hf O O O O O O O O O O Hf O O O O Hf Hf Hf Hf O O O O Hf O Hf O O Hf O O O O Zr Nb O O Nb O O O Zr O O O Nb Nb O O O Nb O O Zr O Zr O O O O O O Zr O O O O Zr O Nb", "tags": "010011110010000101000110111100010010000011101100100010111111000110101101212112222211122112221222111211121121112222121111211121222112122222212111111111111111111111111111111111111111111", "positions_angstrom": [[7.958, 3.794, 7.709], [6.21, 8.61, 10.11], [5.118, 6.359, 5.409], [9.864, 5.05, 6.158], [2.953, 9.593, 9.68], [0.831, 2.749, 9.818], [3.041, 4.492, 11.178], [4.475, 1.024, 16.082], [9.252, 0.925, 7.86], [0.346, 1.408, 5.727], [4.507, 3.998, 11.675], [6.62, 9.999, 7.723], [1.799, 3.466, 8.671], [5.679, 4.941, 7.498], [5.818, 0.955, 5.55], [0.83, 8.489, 14.076], [1.825, 1.175, 6.405], [6.751, 7.226, 10.737], [1.164, 7.209, 6.616], [4.845, 2.131, 6.101], [5.746, 4.946, 5.865], [6.354, 3.709, 9.788], [8.134, 1.847, 12.668], [1.703, 10.051, 6.41], [0.9, 1.299, 10.578], [4.333, 7.334, 13.14], [8.966, 8.276, 12.189], [7.812, 6.607, 9.693], [5.318, 7.782, 7.738], [0.31, 5.913, 7.19], [3.46, 8.271, 6.064], [2.031, 3.744, 12.143], [8.858, 8.914, 8.889], [5.643, 9.071, 8.672], [3.333, 8.573, 10.879], [2.117, 8.838, 8.489], [7.311, 4.863, 5.4], [4.976, 3.59, 5.349], [1.847, 2.175, 7.693], [2.095, 8.552, 6.891], [9.173, 7.433, 9.417], [3.042, 1.577, 13.446], [7.699, 0.624, 10.176], [9.296, 1.217, 6.231], [8.591, 7.221, 17.496], [3.011, 4.044, 9.593], [4.357, 10.012, 8.99], [9.771, 6.56, 8.215], [8.556, 9.825, 12.182], [6.4, 3.652, 8.182], [5.002, 7.804, 6.138], [8.697, 2.614, 5.655], [9.834, 7.694, 10.905], [8.28, 0.032, 5.681], [10.242, 0.287, 10.12], [1.08, 3.178, 14.441], [2.776, 6.08, 11.37], [8.933, 0.049, 9.211], [7.532, 0.526, 11.833], [1.869, 8.161, 12.898], [6.719, 10.214, 6.086], [3.318, 1.574, 5.827], [5.481, 2.404, 7.611], [0.776, 1.542, 12.181], [1.714, 2.496, 13.129], [8.514, 4.124, 6.212], [2.265, 0.449, 10.232], [6.064, 8.851, 5.461], [5.88, 4.55, 11.072], [5.595, 6.121, 10.808], [1.253, 4.799, 7.922], [3.095, 7.505, 12.073], [6.219, 2.343, 23.828], [8.665, 9.277, 21.584], [7.684, 2.34, 25.22], [0.836, 7.698, 18.304], [10.012, 4.093, 21.976], [0.966, 5.843, 23.831], [0.966, 9.348, 23.827], [0.969, 2.346, 23.837], [8.942, 9.356, 23.63], [3.73, 7.597, 25.586], [7.561, 0.475, 21.694], [10.499, 0.478, 18.24], [6.655, 9.448, 17.175], [6.536, 4.088, 25.65], [3.693, 9.357, 23.631], [0.769, 0.515, 20.316], [1.882, 9.35, 20.106], [3.728, 4.095, 25.597], [5.106, 7.591, 24.121], [7.689, 5.84, 25.219], [7.228, 6.01, 19.919], [1.291, 7.596, 25.64], [8.944, 2.344, 23.638], [5.1, 0.593, 24.12], [6.12, 4.224, 19.863], [7.501, 7.599, 21.889], [4.857, 0.7, 21.728], [10.35, 0.596, 24.122], [7.292, 9.131, 19.842], [6.019, 7.552, 20.448], [3.366, 9.376, 21.519], [6.542, 7.591, 25.646], [3.417, 5.749, 21.483], [6.164, 0.398, 20.1], [7.689, 9.345, 25.216], [3.497, 2.388, 21.368], [10.102, 0.46, 21.979], [2.32, 0.682, 21.751], [2.438, 5.843, 25.216], [6.216, 9.342, 23.831], [2.437, 2.344, 25.225], [8.976, 4.095, 25.594], [2.109, 1.985, 19.629], [1.284, 0.593, 25.649], [2.234, 3.964, 21.613], [4.77, 9.163, 20.08], [10.021, 5.838, 20.072], [7.491, 4.186, 21.593], [8.976, 0.592, 25.595], [10.084, 7.618, 21.981], [4.829, 4.136, 21.85], [8.625, 5.858, 21.528], [6.533, 0.593, 25.646], [1.61, 5.682, 17.003], [3.726, 0.596, 25.593], [1.288, 4.097, 25.651], [10.354, 7.596, 24.118], [8.42, 2.374, 21.612], [0.863, 7.516, 20.309], [10.352, 4.093, 24.126], [2.04, 5.749, 19.857], [8.943, 5.846, 23.634], [8.98, 7.597, 25.587], [3.696, 5.841, 23.634], [2.437, 9.348, 25.215], [3.693, 2.348, 23.639], [5.101, 4.09, 24.125], [3.919, 5.809, 15.566], [6.217, 5.839, 23.834], [0.681, 4.16, 20.248], [2.673, 9.973, 17.365], [4.619, 6.027, 19.819], [7.738, 4.223, 15.144], [7.883, 3.85, 18.259], [3.698, 5.696, 17.631], [1.092, 10.478, 16.634], [10.002, 9.141, 16.581], [6.556, 6.718, 15.392], [4.864, 7.267, 15.02], [3.121, 3.791, 17.219], [9.826, 9.203, 19.922], [4.79, 9.336, 14.972], [8.703, 9.428, 18.111], [6.997, 4.46, 12.25], [4.92, 0.634, 18.47], [2.352, 7.523, 21.725], [9.093, 2.388, 18.126], [7.299, 3.262, 13.659], [1.676, 1.775, 16.649], [1.071, 7.433, 15.268], [6.038, 0.345, 12.468], [0.061, 6.976, 16.817], [1.124, 9.964, 14.737], [9.581, 2.402, 16.398], [3.41, 1.972, 17.938], [4.389, 3.029, 19.546], [0.905, 3.814, 16.362], [7.53, 7.479, 12.145], [9.735, 5.254, 16.366], [7.957, 0.819, 18.456], [6.816, 2.329, 20.226], [9.844, 8.123, 13.524], [0.273, 3.57, 18.33], [4.699, 0.774, 14.015], [4.824, 7.478, 22.042], [4.371, 7.815, 17.012], [5.748, 2.523, 14.16], [9.802, 2.281, 20.142], [7.593, 5.491, 16.83], [5.72, 5.092, 17.717], [4.883, 9.757, 16.972]]}, "structure_after_r2SCAN": {"cell_angstrom": [10.5, 10.5, 31.0], "elements": "O O O O Si O Si O O O O O Si O O Si Si Si O Si Si O O O Si O Si O O Si O O O Si O O O O O Si Si O O Si O O O O O Si Si O O O O O O Si Si O Si O O O Si Si O O Si O O Si O Hf Hf O O O O O O O O O O O O Hf O O Hf Hf O O O Hf Hf O O Hf O Hf Hf O Hf Hf Hf Hf O O Hf O Hf O O O O O O O O O O Hf O O O O Hf Hf Hf Hf O O O O Hf O Hf O O Hf O O O O Zr Nb O O Nb O O O Zr O O O Nb Nb O O O Nb O O Zr O Zr O O O O O O Zr O O O O Zr O Nb", "tags": "010011110010000101000110111100010010000011101100100010111111000110101101212112222211122112221222111211121121112222121111211121222112122222212111111111111111111111111111111111111111111", "positions_angstrom": [[7.958, 3.794, 7.709], [6.197, 8.591, 10.106], [5.118, 6.359, 5.409], [9.864, 5.05, 6.158], [2.97, 9.558, 9.676], [0.83, 2.731, 9.806], [3.097, 4.352, 11.113], [4.535, 0.636, 15.952], [9.252, 0.925, 7.86], [0.346, 1.408, 5.727], [4.556, 3.916, 11.653], [6.62, 9.999, 7.723], [1.799, 3.466, 8.671], [5.679, 4.941, 7.498], [5.818, 0.955, 5.55], [0.839, 8.159, 13.918], [1.825, 1.175, 6.405], [6.717, 7.181, 10.684], [1.164, 7.209, 6.616], [4.845, 2.131, 6.101], [5.746, 4.946, 5.865], [6.397, 3.666, 9.783], [8.136, 1.687, 12.605], [1.703, 10.051, 6.41], [0.917, 1.252, 10.513], [4.278, 7.075, 13.005], [8.952, 8.12, 12.162], [7.767, 6.605, 9.61], [5.318, 7.782, 7.738], [0.31, 5.913, 7.19], [3.46, 8.271, 6.064], [2.122, 3.564, 12.078], [8.858, 8.914, 8.889], [5.643, 9.071, 8.672], [3.376, 8.483, 10.82], [2.117, 8.838, 8.489], [7.311, 4.863, 5.4], [4.976, 3.59, 5.349], [1.847, 2.175, 7.693], [2.095, 8.552, 6.891], [9.143, 7.419, 9.388], [3.087, 1.325, 13.312], [7.718, 0.549, 10.16], [9.296, 1.217, 6.231], [8.657, 6.79, 17.308], [3.087, 3.916, 9.53], [4.357, 10.012, 8.99], [9.771, 6.56, 8.215], [8.635, 9.689, 12.147], [6.4, 3.652, 8.182], [5.002, 7.804, 6.138], [8.697, 2.614, 5.655], [9.813, 7.581, 10.869], [8.28, 0.032, 5.681], [10.283, 0.231, 10.048], [1.142, 2.927, 14.324], [2.76, 5.927, 11.182], [8.947, 0.028, 9.186], [7.572, 0.354, 11.795], [1.77, 7.91, 12.646], [6.719, 10.214, 6.086], [3.318, 1.574, 5.827], [5.481, 2.404, 7.611], [0.768, 1.415, 12.112], [1.792, 2.287, 13.018], [8.514, 4.124, 6.212], [2.299, 0.425, 10.208], [6.064, 8.851, 5.461], [5.921, 4.498, 11.068], [5.591, 6.051, 10.755], [1.253, 4.799, 7.922], [3.082, 7.327, 11.923], [6.25, 1.709, 23.567], [8.714, 8.665, 21.328], [7.714, 1.706, 24.959], [0.892, 7.176, 18.086], [10.041, 3.468, 21.727], [0.997, 5.209, 23.57], [0.997, 8.713, 23.566], [1.0, 1.712, 23.576], [8.972, 8.722, 23.369], [3.761, 6.963, 25.326], [7.607, -0.137, 21.446], [10.536, -0.036, 18.026], [6.672, 8.927, 16.994], [6.567, 3.454, 25.389], [3.724, 8.723, 23.37], [0.82, -0.08, 20.088], [1.931, 8.747, 19.883], [3.759, 3.461, 25.336], [5.137, 6.957, 23.86], [7.719, 5.206, 24.958], [7.304, 5.431, 19.594], [1.322, 6.962, 25.379], [8.975, 1.71, 23.377], [5.131, -0.041, 23.859], [6.186, 3.621, 19.598], [7.544, 6.976, 21.627], [4.895, 0.07, 21.481], [10.381, -0.038, 23.861], [7.354, 8.53, 19.605], [6.076, 6.948, 20.189], [3.42, 8.773, 21.26], [6.572, 6.957, 25.385], [3.476, 5.14, 21.232], [6.224, -0.212, 19.862], [7.719, 8.71, 24.956], [3.547, 1.789, 21.13], [10.148, -0.172, 21.733], [2.367, 0.081, 21.504], [2.469, 5.209, 24.956], [6.246, 8.708, 23.57], [2.468, 1.71, 24.964], [9.007, 3.461, 25.333], [2.132, 1.452, 19.424], [1.315, -0.041, 25.388], [2.287, 3.359, 21.4], [4.823, 8.55, 19.807], [10.084, 5.223, 19.827], [7.53, 3.605, 21.306], [9.006, -0.042, 25.334], [10.123, 7.005, 21.718], [4.876, 3.519, 21.614], [8.676, 5.257, 21.258], [6.564, -0.041, 25.385], [1.71, 5.258, 16.727], [3.757, -0.038, 25.332], [1.318, 3.463, 25.39], [10.384, 6.962, 23.857], [8.442, 1.774, 21.364], [0.923, 6.899, 20.077], [10.383, 3.458, 23.865], [2.088, 5.142, 19.625], [8.974, 5.212, 23.373], [9.011, 6.963, 25.326], [3.726, 5.207, 23.373], [2.468, 8.714, 24.954], [3.724, 1.714, 23.378], [5.131, 3.455, 23.864], [4.04, 5.324, 15.322], [6.248, 5.205, 23.574], [0.741, 3.535, 20.037], [2.713, 9.531, 17.156], [4.675, 5.437, 19.567], [7.809, 3.773, 15.118], [7.898, 3.277, 18.058], [3.775, 5.2, 17.387], [1.131, 10.054, 16.428], [10.089, 8.643, 16.347], [6.616, 6.284, 15.222], [4.925, 6.835, 14.842], [3.139, 3.321, 17.038], [9.887, 8.635, 19.673], [4.852, 8.958, 14.823], [8.757, 8.877, 17.884], [7.015, 4.388, 12.258], [4.935, 0.111, 18.294], [2.406, 6.91, 21.481], [9.118, 1.819, 17.895], [7.248, 3.045, 13.567], [1.729, 1.333, 16.44], [1.206, 7.054, 15.031], [6.093, 0.089, 12.409], [0.158, 6.544, 16.561], [1.158, 9.637, 14.532], [9.618, 1.83, 16.183], [3.458, 1.479, 17.722], [4.427, 2.491, 19.304], [0.971, 3.393, 16.235], [7.488, 7.388, 12.101], [9.81, 4.821, 16.234], [7.98, 0.26, 18.231], [6.829, 1.724, 20.006], [9.797, 7.847, 13.496], [0.279, 3.019, 18.13], [4.718, 0.464, 13.905], [4.877, 6.855, 21.777], [4.382, 7.334, 16.793], [5.704, 2.258, 14.034], [9.834, 1.67, 19.915], [7.652, 5.051, 16.74], [5.765, 4.564, 17.468], [4.914, 9.276, 16.791]]}, "run_times": ["melt and quench of 2 cells with the learned potential PET-MAD, 64 runs (183 atoms): 2,606 to 5,944 s each on 4 vCPUs (AMD EPYC, Intel Xeon).", "r²SCAN relaxation, 127 runs (183 atoms): 111 to 763 s each on 16 vCPUs (AMD EPYC, Intel Xeon).", "HSE06 single point, 4 runs (183 atoms): 611 to 882 s each on 16 vCPUs (AMD EPYC, Intel Xeon)."]}